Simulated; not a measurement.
{"formula": "Cu6Zn5Ga", "space_group": "Cmmm", "property": "relaxed structure and formation energy", "method": {"name": "r²SCAN", "program": "dft", "known_error": "On alloys and other crystals with few anions or none in our tests, it missed measured formation enthalpies by 0.05 eV per atom and volumes by 1.5% on average. Its competing phases and elements may have used any of our builds. Put on one zero, their energies agreed within 0.13 meV per atom in nine of ten, but about one magnetic run in fifty ended in another state."}, "notes": ["A learned potential took the relaxation's first steps, and DFT finished it. No distortion of lower symmetry was looked for, except any that an order of spins or orbitals brings, so the crystal may be unstable against one.", "The hull is built from a list of measured and predicted phases of these elements, in the same method. Most of those were relaxed by a learned potential and then loosely by DFT, which in a few left the potential's cell as it was.", "In our tests the cohesive energies of 22 transition metals missed by 0.4 eV per atom on average, and a compound carries its elements' errors in proportion.", "The states at the Fermi level are averaged over about 0.1 eV.", "A label such as Cu1 counts that element's sites, in the structure's order.", "The formation energy is relative to fcc Cu, hcp Zn and α-Ga.", "Our list of phases has no other structure of this formula, so none was compared."], "structure": {"cell": {"a": 4.14, "b": 12.425, "c": 5.845}, "sites": [["Cu", "4k", 0, 0, 0.2511], ["Cu", "8n", 0, 0.3339, 0.2489], ["Zn", "2b", 0.5, 0, 0], ["Zn", "4i", 0, 0.167, 0], ["Zn", "4j", 0, 0.1691, 0.5], ["Ga", "2c", 0.5, 0, 0.5]], "relaxed_in": "r²SCAN", "before_relaxation": {"source": "a calculated one from the Alexandria database", "space_group": "Cmmm", "cell": {"a": 4.082, "b": 12.175, "c": 6.337}, "sites": [["Cu", "4k", 0, 0, 0.2517], ["Cu", "8n", 0, 0.3335, 0.2481], ["Zn", "2b", 0.5, 0, 0], ["Zn", "4i", 0, 0.166, 0], ["Zn", "4j", 0, 0.1691, 0.5], ["Ga", "2c", 0.5, 0, 0.5]]}}, "values": {"formation_energy_eV_per_atom": -0.107, "energy_above_hull_meV_per_atom": 13, "cohesive_energy_eV_per_atom": 2.9, "band_gap_eV": 0.0, "states_at_fermi_level_per_eV_per_atom": 0.22, "unenhanced_sommerfeld_coefficient_mJ_per_K2_per_mol_of_atoms": 0.51, "density_g_per_cm3": 8.59, "volume_Å3_per_atom": 12.53, "magnetic_order": "none", "dimensions_of_bonding": 3, "is_polar": false, "nearest_neighbours_Å": {"Cu–Zn": 2.52, "Cu–Ga": 2.53}, "neighbours": {"Cu1": "2 Ga at 2.53 Å, 6 Zn (4 at 2.54 and 2 at 2.55 Å) and 6 Cu (1 at 2.91, 4 at 2.92 and 1 at 2.94 Å)", "Cu2": "7 Zn (1 at 2.52, 4 at 2.53 and 2 at 2.54 Å), 1 Ga at 2.53 Å and 6 Cu (1 at 2.91, 2 at 2.92 and 3 at 2.94 Å)", "Zn1": "8 Cu (4 at 2.53 and 4 at 2.54 Å), 2 Ga at 2.92 Å and 4 Zn at 2.93 Å", "Zn2": "8 Cu (6 at 2.53 and 2 at 2.54 Å) and 6 Zn (4 at 2.92 and 2 at 2.93 Å)", "Zn3": "8 Cu (2 at 2.52, 4 at 2.54 and 2 at 2.55 Å), 4 Zn (2 at 2.89 and 2 at 2.92 Å) and 2 Ga at 2.95 Å", "Ga": "8 Cu at 2.53 Å and 6 Zn (2 at 2.92 and 4 at 2.95 Å)"}, "lowest_mixture_of_other_formulas": [{"formula": "Cu5Zn8", "space_group": "I-43m", "share_of_atoms": 0.677, "formation_energy_eV_per_atom": -0.126, "structure_is_from": "the Materials Project"}, {"formula": "Cu3Ga", "space_group": "P6_3/mmc", "share_of_atoms": 0.278, "formation_energy_eV_per_atom": -0.105, "structure_is_from": "the Materials Project"}, {"formula": "Cu9Ga4", "space_group": "P-43m", "share_of_atoms": 0.045, "formation_energy_eV_per_atom": -0.118, "structure_is_from": "the Materials Project"}], "energy_above_that_mixture_meV_per_atom": 13}, "notes_on_the_results": {"notes": ["No lower state came from starting with parallel spins."]}, "run_times": {"relaxation_and_ground_state": ["The learned potential PET-MAD, first guess at the structure, which DFT may not use (12 atoms): 10 s on 4 vCPUs (AMD EPYC).", "r²SCAN single point, 5 runs (12 atoms): from 9 s (192 k-points, light settings) to 25 s (576 k-points) on 4 vCPUs (AMD EPYC), summing to 83 s.", "r²SCAN relaxation (12 atoms, 270 k-points, 5 steps): 11 s on 16 vCPUs (AMD EPYC).", "r²SCAN single point with band energies (12 atoms, 320 k-points, bands at 244 k-points): 14 s on 16 vCPUs (AMD EPYC).", "Together these used 13 vCPU-minutes."]}}